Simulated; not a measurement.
{"formula": "Sr8AuAs5", "space_group": "I-4", "property": "orbital make-up of the electronic states", "method": {"name": "r²SCAN+rVV10, with Löwdin's projections of the states", "program": "our DFT code", "known_error": "In our tests on 61 crystals, our DFT code and VASP agreed within 0.05 eV on a centre and 1 point on a share nine times in ten, but another choice of orbitals often changes a share by 10 to 60% of itself, and typically moves a centre by 0.1 eV, or by 0.3 for an early metal's d and 0.7 for a metal's p."}, "notes": ["Our DFT code projects the states on free atoms' orbitals, made orthogonal by Löwdin's method, and our own script averages over energy, so counts and shares are approximate.", "A shell's centre is the mean energy of the middle 80% of its filled states, over all its element's atoms, and its marks are the means around their 10% and 90% points. Its count includes its share of the bonds, so a formally empty shell has one too.", "Energies are from the valence-band top, and states are counted down to −12 eV, or −17 for As 4s and As 4p. A shell may have gaps between its marks, so its centre is a mean and needn't be a level. Weight in a distant band can pull a mark far out, and the centre too.", "The shares of the highest filled and the lowest empty state are means over any states that are degenerate with them. Those within 0.3 eV can differ, since a flatter band nearby can outweigh that state.", "The rest of the states lies in shells that aren't named, such as most elements' outer s, or in no orbital, as between the atoms. Most metals' empty p shells aren't projected on, so their neighbours' counts and shares take in part of that weight.", "The empty d shell of Sr is projected on for the shares, and not for the counts.", "The d shell of Sr is wide enough to take in part of the neighbours' states, so its weight in the filled states can be too high.", "These states are calculated without spin–orbit coupling, which would split Au 5d.", "The remaining notes are on the crystal's structure and ground state.", "The gap in r²SCAN+rVV10 is typically 20 to 30% too narrow, by our tests.", "With spin–orbit coupling a gap in r²SCAN+rVV10 is usually too narrow, so it needn't be nearer the real one than the gap without."], "structure": {"cell": {"a": 9.461, "c": 9.386}, "sites": [["Sr", "8g", 0.0706, 0.1878, 0.3157], ["Sr", "8g", 0.0733, 0.3311, 0.9449], ["Au", "2a", 0, 0, 0], ["As", "2c", 0, 0.5, 0.25], ["As", "8g", 0.133, 0.2518, 0.6302]], "relaxed_in": "r²SCAN+rVV10", "starting_structure": "a calculated one from the Alexandria database"}, "values": {"filled_shells": {"Au 5d": {"electrons_per_atom": 9.9, "centre_eV": -4.15, "lower_mark_eV": -4.2, "upper_mark_eV": -4.1}, "As 4s": {"electrons_per_atom": 1.8, "centre_eV": -9.06, "lower_mark_eV": -9.3, "upper_mark_eV": -8.8}, "As 4p": {"electrons_per_atom": 4.9, "centre_eV": -0.97, "lower_mark_eV": -2.0, "upper_mark_eV": -0.3}}, "shares_within_0.3_eV_of_the_valence_band_top_percent": {"As 4p": 73, "Sr 4d": 23, "the rest": 4}, "shares_within_0.3_eV_of_the_conduction_band_bottom_percent": {"Sr 4d": 63, "As 4p": 8, "As 4s": 2, "the rest": 27}, "shares_of_the_highest_filled_state_percent": {"As 4p": 75, "Sr 4d": 21, "the rest": 3}, "shares_of_the_lowest_empty_state_percent": {"Sr 4d": 68, "As 4p": 7, "As 4s": 2, "the rest": 23}}, "ground_state": {"method": "r²SCAN+rVV10", "program": "our DFT code", "energy_above_hull_meV_per_atom": 0, "magnetic_order": "none"}, "run_times": {"this_property": ["Our DFT code, r²SCAN+rVV10 single point with density of states, 2 runs (14 atoms, 4×4×4 k-mesh, 9×9×9 k-mesh for the density of states): 42 to 74 s each on 16 vCPUs.", "Of these, the runs added for the analysis of the shells (methods run: r²SCAN+rVV10) used 20 vCPU-minutes.", "Of these, the runs added for the analysis of the band edges (methods run: r²SCAN+rVV10) used 11 vCPU-minutes.", "A calculation may also rest on runs that weren't added for it."]}}